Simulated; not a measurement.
{"formula": "Y2RhIr", "space_group": "P4/mmm", "property": "orbital make-up of the electronic states", "method": {"name": "r²SCAN, with Löwdin's projections of the states", "program": "our DFT code", "known_error": "In our tests on 61 crystals, our DFT code and VASP agreed within 0.05 eV on a centre and 1 point on a share nine times in ten, but another choice of orbitals often changes a share by 10 to 60% of itself, and typically moves a centre by 0.1 eV, or by 0.3 for an early metal's d and 0.7 for a metal's p."}, "notes": ["Our DFT code projects the states on free atoms' orbitals, made orthogonal by Löwdin's method, and our own script averages over energy, so counts and shares are approximate.", "A shell's centre is the mean energy of the middle 80% of its filled states, over all its element's atoms, and its marks are the means around their 10% and 90% points. Its count includes its share of the bonds, so a formally empty shell has one too.", "Energies are from the Fermi level, and states are counted down to −12 eV, or −17 for Y 4d. A shell may have gaps between its marks, so its centre is a mean and needn't be a level. Weight in a distant band can pull a mark far out, and the centre too.", "Densities of states are of both spins, and are converged to about 5%, except beside narrow peaks and in dips. Those at the Fermi level are averaged over about 0.1 eV, so beside a steep edge they take in its tail.", "The rest of the states lies in shells that aren't named, such as most elements' outer s, or in no orbital, as between the atoms. Most metals' empty p shells aren't projected on, so their neighbours' counts and shares take in part of that weight.", "The d shell of Y is wide enough to take in part of the neighbours' states, so its weight in the filled states and at the Fermi level can be too high.", "These states are calculated without spin–orbit coupling, which would split Ir 5d."], "values": {"filled_shells": {"Y 4d": {"electrons_per_atom": 2.0, "centre_eV": -2.68, "lower_mark_eV": -4.1, "upper_mark_eV": -0.9}, "Rh 4d": {"electrons_per_atom": 8.4, "centre_eV": -2.39, "lower_mark_eV": -3.5, "upper_mark_eV": -1.4}, "Ir 5d": {"electrons_per_atom": 8.1, "centre_eV": -2.57, "lower_mark_eV": -3.7, "upper_mark_eV": -1.4}}, "states_at_the_fermi_level_per_eV_per_atom": 0.44, "mean_states_per_eV_per_atom_in_ranges_from_the_fermi_level": {"−1.5 to 0 eV": 0.49, "−0.3 to 0 eV": 0.33, "0 to 0.3 eV": 0.41, "0 to 1.5 eV": 0.57}, "shares_at_the_fermi_level_percent": {"Rh 4d": 32, "Y 4d": 25, "Ir 5d": 24, "the rest": 19}, "states_at_the_fermi_level_per_eV_per_atom_of_its_element": {"Y 4d": 0.22, "Rh 4d": 0.56, "Ir 5d": 0.43}}, "structure": {"cell": {"a": 4.845, "c": 3.395}, "sites": [["Y", "2e", 0, 0.5, 0.5], ["Rh", "1a", 0, 0, 0], ["Ir", "1c", 0.5, 0.5, 0]], "relaxed_in": "r²SCAN", "starting_structure": "a calculated one from the Open Quantum Materials Database"}, "ground_state": {"method": "r²SCAN", "program": "our DFT code", "energy_above_hull_meV_per_atom": 12, "magnetic_order": "none"}, "notes_on_the_results": {"notes": ["Within 1.5 eV of the Fermi level the density of states, per eV and atom and averaged over about 0.1 eV, is highest (1.18) at the lower end of that range. Within 1.5 eV of the Fermi level it is lowest (0.31) at −0.30 eV.", "The remaining notes are on the crystal's structure and ground state.", "The crystal lies 12 meV per atom above another structure of this formula, one from the Materials Project in space group Fm-3m."]}, "run_times": {"this_property": ["Our DFT code, r²SCAN single point with density of states (4 atoms, 704 k-points, 3,724-point k-mesh for the density of states): 22 s on 4 vCPUs (AMD EPYC)."]}}